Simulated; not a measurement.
{"formula": "InNbF6", "space_group": "R-3m", "property": "Bader charges", "method": {"name": "r²SCAN, with Bader's analysis of the density", "program": "our DFT code", "known_error": "In our tests on over 100 crystals, our DFT code's and VASP's mean charges of an element differed by 0.01 e in the median, and by about 0.3 e at most, in perchlorates, where our DFT code's match a calculation with all the electrons."}, "notes": ["A Bader charge is not an oxidation state: in a salt it's usually smaller, and in an alloy it also counts how the atoms share the space.", "Our own script averages the atoms' charges, and gives any maximum of the density on a bond between two like atoms of a non-metal or metalloid to those atoms.", "The remaining notes are on the crystal's structure and ground state.", "The gap of a halide in r²SCAN is typically 25 to 35% too narrow, by our tests."], "structure": {"cell": {"a": 7.692, "c": 7.878}, "sites": [["In", "3a", 0, 0, 0], ["Nb", "3b", 0, 0, 0.5], ["F", "18h", 0.1157, 0.8843, 0.6424]], "relaxed_in": "r²SCAN", "starting_structure": "a calculated one from the Alexandria database"}, "values": {"mean_charges_e": {"In": 1.01, "Nb": 3.15, "F": -0.69}, "mean_basin_volumes_Å3": {"In": 28.2, "Nb": 8.5, "F": 16.3}}, "ground_state": {"method": "r²SCAN", "program": "our DFT code", "energy_above_hull_meV_per_atom": 10, "magnetic_order": "none"}, "notes_on_the_results": {"notes": ["The remaining notes are on the crystal's structure and ground state.", "The crystal lies 10 meV per atom above another structure of this formula, one from our own calculations in space group P2/c."]}, "run_times": {"this_property": ["Our DFT code, r²SCAN single point with Bader charges (8 atoms, 7×7×7 k-mesh): 9 s on 4 vCPUs (AMD EPYC)."]}}